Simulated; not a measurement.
{"fragment": "Rh(CF3C(O)CC(CF3)O)(CO)2", "formula": "RhC7O4F6", "face": "Rh(111)", "about": "Part of a network of reactions for the thermal atomic layer deposition of Rh on itself. The slab was cut from the crystal at rev-vdW-DF2's lattice (a = 3.811 Å), and is 6.6 Å thick, with its lowest 50% of atoms held. In rev-vdW-DF2's tests of this slab with Cl, CO and an adatom, a finer k-mesh than the energies' moved an energy of adsorption by up to 0.01 eV (0.6%), a wider cell (where the site was the same) by 0.04 eV (2.1%), and more held layers by 0.06 eV (3.0%), where the percentages are of those energies' mean size. The clean slab has no moment in rev-vdW-DF2, but r²SCAN+rVV10 has a magnetic state that is 3 meV an atom lower, which isn't used.", "method": "Plane-wave PAW DFT. rev-vdW-DF2 made the structures and vibrations, from starts that learned potentials proposed, and r²SCAN+rVV10, optB88-vdW and RPBE are single points on those structures. optB88-vdW is close kin to rev-vdW-DF2, so their agreement shows little, and RPBE has no dispersion, so it binds large fragments too weakly. A star marks what is adsorbed. Each fragment is alone in its cell on a clean face, where a film that grows is crowded and rough. Energies are electronic, with no zero-point energy unless they say so. The slab is Rh100, with its lowest 50 atoms held, in a cell of 1.57 nm² by 25 Å, with a dipole correction. Its k-mesh is 2×2 shifted for structures and 3×3 for energies, which are extrapolated from a Gaussian smearing of 0.2 eV. Each energy had a search for lower electronic states. rev-vdW-DF2's also tested for a magnet, and the other methods have spin only where it found one. Free molecules and solids were relaxed in rev-vdW-DF2 too, in cells and meshes of their own, and each method has one cutoff for them and the slab. Atoms count as bonded within 1.22 times the sum of their covalent radii plus 0.1 Å, and hollows of different stacking aren't told apart. Wavenumbers are with the slab held still, so by the reduced mass the stretch of a bond to one of its atoms is too low, by up to about half where that atom is much the lighter.", "search": "The learned potential PET-MAD relaxed 112 starts, which were made by docking it at random sites. It then tried 96 changes to the lowest. Another learned potential relaxed 144 more starts. DFT relaxed 5 of the proposed structures. Its state came from none of those searches' starts, but from a second search or a saddle's descent.", "known_errors": ["Against 9 binding energies of H, O and small molecules on Ru, Rh and Ir, derived from measurements, the mean absolute error was 0.33 eV (29% of the mean size) in rev-vdW-DF2, 0.49 (43%) in r²SCAN+rVV10, 0.33 (29%) in optB88-vdW and 0.29 (25%) in RPBE. In rev-vdW-DF2, all of them were too strong. RPBE's error is mostly that of NH₃ and two alkanes, which it binds too weakly or not at all. In rev-vdW-DF2, 7 differences between them of over 0.2 eV (0.61 on average) were 25% off, and 100% had the right sign. So rev-vdW-DF2 missed our pass mark (0.2 eV and 25%, with differences under 50% off and 85% right in sign). Trends between faces are barely tested. No measured case had a halogen, a precursor or a large ligand, or was on Mo or a compound.", "In all 26 whole reactions that were checked against tabulated enthalpies (of metal halides, carbonyls and RuO₄), all four methods put the way from the gaseous precursor to the film too far uphill, by a mean 1.6 to 1.9 eV a molecule (47% to 57% of the mean size). Their spread doesn't show this error, and how it's shared among the steps is unknown.", "A random 75 early fragments were searched again, about three times as hard and from another seed. In rev-vdW-DF2 that found a state over 0.1 eV lower (3% of a mean formation energy) in 6 of them, by at most 0.8 eV. The larger ones among them had had about 50 to 65 starts on PET-MAD, where later ones have 112."], "first_starts_that_became_something_else_on_PET-MAD": {"Rh(CF3C(O)CC(CF3)O)(CO)* + CO*": 2, "Rh(CF2C(O)CC(CF3)O)F(CO)2*": 1}, "formation_energy_eV": {"reaction": "Rh(solid) + 7 CH4(g) + 4 H2O(g) + 6 HF(g) → Rh(CF3C(O)CC(CF3)O)(CO)2* + 21 H2(g)", "rev-vdW-DF2": 11.52, "r²SCAN+rVV10": 12.09, "optB88-vdW": 11.03, "RPBE": 15.76, "range": "4.73 eV, 38% of their mean size (1.06 eV without RPBE)", "signs": "agree"}, "in_rev-vdW-DF2": {"bonded": "Rh to 3 Rh; C to 1 Rh (×4); C to 3 Rh; O to 1 Rh", "bonds_to_the_slab_Å": {"Rh1–Rh(s)": [2.52, 2.67, 2.72], "C2–Rh(s)": [1.98], "C4–Rh(s)": [1.94], "C7–Rh(s)": [2.17], "C8–Rh(s)": [2.07, 2.12, 2.47], "C9–Rh(s)": [2.27], "O10–Rh(s)": [2.02]}, "own_bonds_Å": {"Rh1–C2": 2.02, "C2–O3": 1.18, "Rh1–C4": 2.02, "C4–O5": 1.18, "Rh1–O6": 2.01, "O6–C7": 1.33, "C7–C8": 1.5, "C8–C9": 1.46, "C9–O10": 1.31, "C9–C11": 1.56, "C11–F12": 1.35, "C11–F13": 1.36, "C11–F14": 1.35, "C7–C15": 1.55, "C15–F16": 1.37, "C15–F17": 1.35, "C15–F18": 1.35}, "bader_charge_e": -1.09, "bader_charges_e": {"Rh1": 0.52, "C2": 0.82, "O3": -1.07, "C4": 0.87, "O5": -1.07, "O6": -1.01, "C7": 0.62, "C8": -0.21, "C9": 0.66, "O10": -0.97, "C11": 1.78, "F12": -0.61, "F13": -0.64, "F14": -0.62, "C15": 1.74, "F16": -0.64, "F17": -0.61, "F18": -0.63}, "work_function_eV": {"clean": 5.42, "with_it": 5.97}, "d_band_centre_of_the_bonded_atoms_when_clean_eV": -1.77, "largest_move_of_a_slab_atom_Å": 0.22, "wavenumbers_cm-1": "37 45 53 59 61 67 85 92 99 108 113 158 169 174 194 209 212 222 267 279 294 350 374 379 393 399 412 440 444 455 473 489 506 509 556 567 610 631 657 692 746 793 976 1043 1070 1082 1095 1109 1149 1172 1206 1236 1817 1835", "poses_and_their_eV_above_it_on_the_structures_mesh": [["Rh to 3 Rh; C to 1 Rh (×4); C to 3 Rh; O to 1 Rh", 0.0], ["Rh to 3 Rh; C to 1 Rh (×3); O to 1 Rh (×2); C to 3 Rh", 0.17], ["Rh to 3 Rh; C to 1 Rh (×3); O to 1 Rh (×2); C to 2 Rh", 0.19], ["Rh to 3 Rh; C to 1 Rh (×3); C to 2 Rh; O to 1 Rh", 0.36], ["Rh to 3 Rh; C to 1 Rh (×2); O to 1 Rh; C to 2 Rh", 0.36]], "structure_Å": "Rh1 0.00 0.00 2.15; C2 0.19 -2.01 2.19; O3 0.23 -2.76 3.10; C4 1.99 0.26 2.02; O5 2.76 0.24 2.91; O6 -0.45 1.84 2.82; C7 -0.25 3.01 2.22; C8 -1.42 3.76 1.65; C9 -2.79 3.70 2.16; O10 -3.62 4.71 2.01; C11 -3.26 2.75 3.30; F12 -2.56 3.01 4.43; F13 -3.13 1.44 3.01; F14 -4.56 2.96 3.57; C15 0.76 3.83 3.05; F16 1.02 5.08 2.56; F17 0.30 4.00 4.30; F18 1.95 3.19 3.14; Rh(s) 0.21 -1.91 0.22; Rh(s) -1.16 0.45 -0.04; Rh(s) 1.66 0.48 0.11; Rh(s) 0.26 2.79 0.12; Rh(s) -2.49 2.76 0.11; Rh(s) -1.11 5.11 0.12; Rh(s) -3.83 5.13 0.04"}, "run_times": ["a search for a fragment's poses with the learned potential PET-MAD (118 atoms): 1,580 s on 16 vCPUs (Intel Xeon).", "relaxations with a learned potential, and not DFT (118 atoms): 35 s on one shared H100.", "rev-vdW-DF2 relaxation of a slab, 6 runs (100 to 118 atoms): 59 to 663 s each on 16 vCPUs (AMD EPYC, Intel Xeon).", "rev-vdW-DF2 single point on a slab, with a search for lower electronic states, 3 runs (100 to 118 atoms): 37 to 1,149 s each on 16 vCPUs (AMD EPYC).", "r²SCAN+rVV10 single point on a slab, with a search for lower electronic states, 2 runs (100 to 118 atoms): 352 to 391 s each on 16 vCPUs (AMD EPYC).", "optB88-vdW single point on a slab, with a search for lower electronic states, 2 runs (100 to 118 atoms): 75 to 290 s each on 16 vCPUs (AMD EPYC, Intel Xeon).", "RPBE single point on a slab, with a search for lower electronic states, 2 runs (100 to 118 atoms): 57 to 138 s each on 16 vCPUs (AMD EPYC, Intel Xeon).", "rev-vdW-DF2 force constants of an adsorbate by finite differences in the DFT code, 3 runs (118 atoms): 1,550 to 2,221 s each on 16 vCPUs (AMD EPYC, Intel Xeon)."]}